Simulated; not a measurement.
{"formula": "Na2ZnSi2O6", "space_group": "Fdd2", "property": "Bader charges", "method": {"name": "r²SCAN, with Bader's analysis of the density", "program": "our DFT code", "known_error": "In our tests on over 100 crystals, our DFT code's and VASP's mean charges of an element differed by 0.01 e in the median, and by about 0.3 e at most, in perchlorates, where our DFT code's match a calculation with all the electrons."}, "notes": ["Sites are numbered by element in the order of the structure's list, and are given only where an element's atoms differ by 0.05 e or more.", "A Bader charge is not an oxidation state: in a salt it's usually smaller, and in an alloy it also counts how the atoms share the space.", "Our own script averages the atoms' charges, and gives any maximum of the density on a bond between two like atoms of a non-metal or metalloid to those atoms.", "The remaining notes are on the crystal's structure and ground state.", "The gap in r²SCAN is typically 20 to 30% too narrow, by our tests."], "values": {"mean_charges_e": {"Na": 0.89, "Zn": 1.33, "Si": 3.32, "O": -1.62}, "charges_of_unlike_sites_e": {"O1": -1.58, "O2": -1.58, "O3": -1.71}, "mean_basin_volumes_Å3": {"Na": 8.6, "Zn": 10.6, "Si": 2.9, "O": 17.5}}, "structure": {"cell": {"a": 7.11, "b": 21.394, "c": 7.393}, "sites": [["Na", "16b", 0.0178, 0.1726, 0], ["Zn", "8a", 0, 0, 0.0242], ["Si", "16b", 0.0357, 0.1668, 0.548], ["O", "16b", 0.0275, 0.2677, 0.1326], ["O", "16b", 0.0473, 0.4216, 0.6524], ["O", "16b", 0.0963, 0.1184, 0.7143]], "relaxed_in": "r²SCAN", "starting_structure": "a measured one from the Crystallography Open Database"}, "ground_state": {"method": "r²SCAN", "program": "our DFT code", "energy_above_hull_meV_per_atom": 0, "magnetic_order": "none"}, "run_times": {"this_property": ["Our DFT code, r²SCAN single point with Bader charges (22 atoms, 135 k-points): 54 s on 4 vCPUs (AMD EPYC)."]}}